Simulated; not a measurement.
{"series": "Wet etching by H₂O₂, as an oxidant, with 3 further water molecules: Si(GeH₃)–H, with H or F on the centre", "what_changes": "the number of F groups on the centre", "about": "These values are gathered from the members' own records, and the series may have further members that aren't given here. A pair of members is compared in the methods that have both. The methods disagree on it if two put it in opposite orders, each by more than any stated margin, and it's otherwise too close to tell if one is within that margin. Signs are counted likewise. A percentage is null where the mean size is within the margin. Agreement between methods doesn't show that they're right.", "quantities": [{"quantity": "the free-energy barrier at 25 °C, in kJ/mol, as the largest rise from the separate reactants, their complex or an intermediate", "methods_and_checks": ["Each cluster is a free molecule, whose name gives the bond that breaks after a dash, or as atoms 1 and 2 of its SMILES, and one step's rate isn't a film's etch rate. The functionals' values are def2-TZVPD single points by PySCF 2.15.1, in SMD water unless another continuum is named, on B3LYP-D4's structures, which a learned potential proposed, and with B3LYP-D4's vibrations. Any CCSD(T) is Psi4 1.11's DLPNO, with MP2's correction to the basis limit and ωB97M-V's solvation. The separate reactants are the cluster alone, and the etchant with its waters, each at 1 mol/L but for water, which is pure. Every method's barrier is along the path whose top is the lowest found by ωB97M-V, though it may start from a minimum beside that path, and every method's highest free energy is on that same path, which needn't be the lowest by the other methods. These calculations missed their check against measurements. ωB97M-V's barriers are 13 kJ/mol (17%) off on average for molecules in water, and order 49 of 53 clearly different pairs rightly, but its differences are about as far off as the measured ones are large. Against films' etch rates it's 27 kJ/mol (30%) off for Si, Ge and their compounds, and 44 (54%) too low for metals' oxides. It orders only 24 of 35 clear pairs of films rightly, and wrongly makes nitride faster than silica in dilute HF, and Ge slower than Si in H₂O₂.", "In our oxidations by peroxides, ωB97M-V is on average 14 kJ/mol (about 12% of the barrier) above CCSD(T) at 100 highest saddles whose O–O is over 1.7 Å, by up to 49, but on average level with it at 292 shorter ones. So a barrier with a long O–O is probably too high, and its choice between two mechanisms with unlike O–O lengths is unreliable.", "The products' complex is the lowest oxidised form that was found, which may lie further steps beyond the last saddle."], "members": [{"member": "SiH₂(GeH₃)–H", "note": "Oxidation in several steps.", "ωB97M-V": 140.3, "PBE0-D3(BJ)": 124.9, "r²SCAN-D4": 94.3, "LC-ωPBE-D3(BJ)": 160.8, "CCSD(T)": 140.9, "ωB97M-V in C-PCM": 139.3}, {"member": "SiH(GeH₃)F–H", "note": "Oxidation in several steps.", "ωB97M-V": 104.2, "PBE0-D3(BJ)": 90.8, "r²SCAN-D4": 60.5, "LC-ωPBE-D3(BJ)": 123.2, "CCSD(T)": 108.2, "ωB97M-V in C-PCM": 105.7}, {"member": "Si(GeH₃)F₂–H", "note": "Oxidation in several steps.", "ωB97M-V": 95.7, "PBE0-D3(BJ)": 70.9, "r²SCAN-D4": 31.8, "LC-ωPBE-D3(BJ)": 112.5, "ωB97M-V in C-PCM": 102.9}], "agreement": {"margin": 4.0, "all methods": {"on_each_member's_sign": {"agree": 3, "disagree": 0}, "on_each_pair's_order": {"agree": 2, "disagree": 0, "too_close_to_tell": 1}}, "PBE0-D3(BJ) against ωB97M-V": {"on_each_member's_sign": {"agree": 3, "disagree": 0}, "on_each_pair's_order": {"agree": 3, "disagree": 0}, "mean_difference": -17.9, "mean_absolute_difference_as_percent_of_the_mean_size": 15.8, "mean_absolute_difference_in_changes_between_members_as_percent_of_their_mean_size": 25.6}, "r²SCAN-D4 against ωB97M-V": {"on_each_member's_sign": {"agree": 3, "disagree": 0}, "on_each_pair's_order": {"agree": 3, "disagree": 0}, "mean_difference": -51.2, "mean_absolute_difference_as_percent_of_the_mean_size": 45.1, "mean_absolute_difference_in_changes_between_members_as_percent_of_their_mean_size": 45.3}, "LC-ωPBE-D3(BJ) against ωB97M-V": {"on_each_member's_sign": {"agree": 3, "disagree": 0}, "on_each_pair's_order": {"agree": 3, "disagree": 0}, "mean_difference": 18.8, "mean_absolute_difference_as_percent_of_the_mean_size": 16.5, "mean_absolute_difference_in_changes_between_members_as_percent_of_their_mean_size": 8.3}, "ωB97M-V in C-PCM against ωB97M-V": {"on_each_member's_sign": {"agree": 3, "disagree": 0}, "on_each_pair's_order": {"agree": 2, "disagree": 0, "too_close_to_tell": 1}, "mean_difference": 2.57, "mean_absolute_difference_as_percent_of_the_mean_size": 2.9, "mean_absolute_difference_in_changes_between_members_as_percent_of_their_mean_size": 18.4}, "CCSD(T) against ωB97M-V": {"on_each_member's_sign": {"agree": 2, "disagree": 0}, "on_each_pair's_order": {"agree": 1, "disagree": 0}, "mean_difference": 2.3, "mean_absolute_difference_as_percent_of_the_mean_size": 1.9, "mean_absolute_difference_in_changes_between_members_as_percent_of_their_mean_size": 9.4}}}, {"quantity": "the path's highest free energy above the separate reactants at 25 °C, in kJ/mol", "methods_and_checks": ["Each cluster is a free molecule, whose name gives the bond that breaks after a dash, or as atoms 1 and 2 of its SMILES, and one step's rate isn't a film's etch rate. The functionals' values are def2-TZVPD single points by PySCF 2.15.1, in SMD water unless another continuum is named, on B3LYP-D4's structures, which a learned potential proposed, and with B3LYP-D4's vibrations. Any CCSD(T) is Psi4 1.11's DLPNO, with MP2's correction to the basis limit and ωB97M-V's solvation. The separate reactants are the cluster alone, and the etchant with its waters, each at 1 mol/L but for water, which is pure. Every method's barrier is along the path whose top is the lowest found by ωB97M-V, though it may start from a minimum beside that path, and every method's highest free energy is on that same path, which needn't be the lowest by the other methods. These calculations missed their check against measurements. ωB97M-V's barriers are 13 kJ/mol (17%) off on average for molecules in water, and order 49 of 53 clearly different pairs rightly, but its differences are about as far off as the measured ones are large. Against films' etch rates it's 27 kJ/mol (30%) off for Si, Ge and their compounds, and 44 (54%) too low for metals' oxides. It orders only 24 of 35 clear pairs of films rightly, and wrongly makes nitride faster than silica in dilute HF, and Ge slower than Si in H₂O₂.", "In our oxidations by peroxides, ωB97M-V is on average 14 kJ/mol (about 12% of the barrier) above CCSD(T) at 100 highest saddles whose O–O is over 1.7 Å, by up to 49, but on average level with it at 292 shorter ones. So a barrier with a long O–O is probably too high, and its choice between two mechanisms with unlike O–O lengths is unreliable.", "The products' complex is the lowest oxidised form that was found, which may lie further steps beyond the last saddle."], "members": [{"member": "SiH₂(GeH₃)–H", "ωB97M-V": 140.3, "PBE0-D3(BJ)": 124.9, "r²SCAN-D4": 94.3, "LC-ωPBE-D3(BJ)": 160.8, "CCSD(T)": 140.9, "ωB97M-V in C-PCM": 139.3}, {"member": "SiH(GeH₃)F–H", "ωB97M-V": 104.2, "PBE0-D3(BJ)": 90.8, "r²SCAN-D4": 60.5, "LC-ωPBE-D3(BJ)": 123.2, "CCSD(T)": 108.2, "ωB97M-V in C-PCM": 105.7}, {"member": "Si(GeH₃)F₂–H", "ωB97M-V": 95.7, "PBE0-D3(BJ)": 70.9, "r²SCAN-D4": 31.8, "LC-ωPBE-D3(BJ)": 112.5, "ωB97M-V in C-PCM": 102.9}], "agreement": {"margin": 4.0, "all methods": {"on_each_member's_sign": {"agree": 3, "disagree": 0}, "on_each_pair's_order": {"agree": 2, "disagree": 0, "too_close_to_tell": 1}}, "PBE0-D3(BJ) against ωB97M-V": {"on_each_member's_sign": {"agree": 3, "disagree": 0}, "on_each_pair's_order": {"agree": 3, "disagree": 0}, "mean_difference": -17.9, "mean_absolute_difference_as_percent_of_the_mean_size": 15.8, "mean_absolute_difference_in_changes_between_members_as_percent_of_their_mean_size": 25.6}, "r²SCAN-D4 against ωB97M-V": {"on_each_member's_sign": {"agree": 3, "disagree": 0}, "on_each_pair's_order": {"agree": 3, "disagree": 0}, "mean_difference": -51.2, "mean_absolute_difference_as_percent_of_the_mean_size": 45.1, "mean_absolute_difference_in_changes_between_members_as_percent_of_their_mean_size": 45.3}, "LC-ωPBE-D3(BJ) against ωB97M-V": {"on_each_member's_sign": {"agree": 3, "disagree": 0}, "on_each_pair's_order": {"agree": 3, "disagree": 0}, "mean_difference": 18.8, "mean_absolute_difference_as_percent_of_the_mean_size": 16.5, "mean_absolute_difference_in_changes_between_members_as_percent_of_their_mean_size": 8.3}, "ωB97M-V in C-PCM against ωB97M-V": {"on_each_member's_sign": {"agree": 3, "disagree": 0}, "on_each_pair's_order": {"agree": 2, "disagree": 0, "too_close_to_tell": 1}, "mean_difference": 2.57, "mean_absolute_difference_as_percent_of_the_mean_size": 2.9, "mean_absolute_difference_in_changes_between_members_as_percent_of_their_mean_size": 18.4}, "CCSD(T) against ωB97M-V": {"on_each_member's_sign": {"agree": 2, "disagree": 0}, "on_each_pair's_order": {"agree": 1, "disagree": 0}, "mean_difference": 2.3, "mean_absolute_difference_as_percent_of_the_mean_size": 1.9, "mean_absolute_difference_in_changes_between_members_as_percent_of_their_mean_size": 9.4}}}, {"quantity": "the free energy of the whole reaction with the neutral reagent, between separate molecules with no explicit water at 25 °C, in kJ/mol", "methods_and_checks": ["Each cluster is a free molecule, whose name gives the bond that breaks after a dash, or as atoms 1 and 2 of its SMILES, and one step's rate isn't a film's etch rate. The functionals' values are def2-TZVPD single points by PySCF 2.15.1, in SMD water unless another continuum is named, on B3LYP-D4's structures, which a learned potential proposed, and with B3LYP-D4's vibrations. Any CCSD(T) is Psi4 1.11's DLPNO, with MP2's correction to the basis limit and ωB97M-V's solvation. The separate reactants are the cluster alone, and the etchant with its waters, each at 1 mol/L but for water, which is pure.", "Against eight measured equilibria, ωB97M-V's net reactions are 28 kJ/mol (109%) too favourable for the four in which HF replaces a borate's OH, and 6 (47%) off on average for the rest."], "members": [{"member": "SiH₂(GeH₃)–H", "ωB97M-V": -407.2, "PBE0-D3(BJ)": -400.9, "r²SCAN-D4": -403.2, "LC-ωPBE-D3(BJ)": -407.7, "CCSD(T)": -419.1, "ωB97M-V in C-PCM": -404.7}, {"member": "SiH(GeH₃)F–H", "ωB97M-V": -439.7, "PBE0-D3(BJ)": -433.1, "r²SCAN-D4": -436.7, "LC-ωPBE-D3(BJ)": -440.0, "CCSD(T)": -451.1, "ωB97M-V in C-PCM": -437.3}, {"member": "Si(GeH₃)F₂–H", "ωB97M-V": -452.6, "PBE0-D3(BJ)": -445.5, "r²SCAN-D4": -449.2, "LC-ωPBE-D3(BJ)": -452.8, "CCSD(T)": -463.6, "ωB97M-V in C-PCM": -450.2}], "agreement": {"margin": 4.0, "all methods": {"on_each_member's_sign": {"agree": 3, "disagree": 0}, "on_each_pair's_order": {"agree": 3, "disagree": 0}}, "PBE0-D3(BJ) against ωB97M-V": {"on_each_member's_sign": {"agree": 3, "disagree": 0}, "on_each_pair's_order": {"agree": 3, "disagree": 0}, "mean_difference": 6.67, "mean_absolute_difference_as_percent_of_the_mean_size": 1.5, "mean_absolute_difference_in_changes_between_members_as_percent_of_their_mean_size": 1.8}, "r²SCAN-D4 against ωB97M-V": {"on_each_member's_sign": {"agree": 3, "disagree": 0}, "on_each_pair's_order": {"agree": 3, "disagree": 0}, "mean_difference": 3.47, "mean_absolute_difference_as_percent_of_the_mean_size": 0.8, "mean_absolute_difference_in_changes_between_members_as_percent_of_their_mean_size": 2.2}, "LC-ωPBE-D3(BJ) against ωB97M-V": {"on_each_member's_sign": {"agree": 3, "disagree": 0}, "on_each_pair's_order": {"agree": 3, "disagree": 0}, "mean_difference": -0.333, "mean_absolute_difference_as_percent_of_the_mean_size": 0.1, "mean_absolute_difference_in_changes_between_members_as_percent_of_their_mean_size": 0.7}, "CCSD(T) against ωB97M-V": {"on_each_member's_sign": {"agree": 3, "disagree": 0}, "on_each_pair's_order": {"agree": 3, "disagree": 0}, "mean_difference": -11.4, "mean_absolute_difference_as_percent_of_the_mean_size": 2.6, "mean_absolute_difference_in_changes_between_members_as_percent_of_their_mean_size": 2.0}, "ωB97M-V in C-PCM against ωB97M-V": {"on_each_member's_sign": {"agree": 3, "disagree": 0}, "on_each_pair's_order": {"agree": 3, "disagree": 0}, "mean_difference": 2.43, "mean_absolute_difference_as_percent_of_the_mean_size": 0.6, "mean_absolute_difference_in_changes_between_members_as_percent_of_their_mean_size": 0.2}}}]}